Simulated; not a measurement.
{"formula": "Y2InNpO8", "space_group": "Cmmm", "property": "Mössbauer parameters", "of": {"nucleus": "237Np"}, "method": {"name": "r²SCAN", "program": "dft", "known_error": "In our tests its isomer shifts missed 6 measured ones by 6 mm/s on average, of a range of 92."}, "notes": ["The parameters are for atoms at rest. They are calculated with harder PAW data than usual. Velocities are for the γ ray of 59.54 keV. The coupling is eQVzz, for the ground level's tabulated quadrupole moment Q of +3886 mb (Stone, IAEA, INDC(NDS)-0833, 2021).", "The isomer shift is against NpAl₂, from the density at the nucleus by a straight line that is fitted to the measured shifts of 6 sites. So few sites, of which only one is in a metal, make the known error itself unsure. The one of Np(VI) was missed by 16 mm/s when it was left out of the fit. We haven't compared this nucleus's calculated couplings with measured ones.", "Spin–orbit coupling is left out, which can move the gradients at and beside In and Np. In our tests it moved some heavy elements' by next to nothing, and Bi's in Bi₂Se₃ by over half.", "Where the asymmetry is near 1, the signs and Vzz's axis say little.", "The remaining notes are on the crystal's structure and ground state.", "Where empty 5f levels set the gap, that in r²SCAN can be far narrower than a hybrid functional's, and we haven't tested it against measurement.", "With spin–orbit coupling a gap in r²SCAN is usually too narrow, so it needn't be nearer the real one than the gap without."], "structure": {"cell": {"a": 6.875, "b": 7.202, "c": 6.939}, "sites": [["Y", "4k", 0, 0, 0.2411], ["In", "2b", 0.5, 0, 0], ["Np", "2c", 0.5, 0, 0.5], ["O", "4g", 0.2053, 0, 0], ["O", "4h", 0.2101, 0, 0.5], ["O", "8n", 0, 0.3162, 0.2778]], "relaxed_in": "r²SCAN", "starting_structure": "a calculated one from the Alexandria database"}, "values": {"sites": {"Np": {"isomer_shift_mm_per_s": -82, "quadrupole_coupling_mm_per_s": 64.82, "Vzz_1e21_V_per_m2": 33.1, "asymmetry": 0.86, "Vzz_axis": "along b"}}}, "ground_state": {"method": "r²SCAN", "program": "dft", "energy_above_hull_meV_per_atom": 93, "magnetic_order": "none"}, "run_times": {"this_property": ["r²SCAN single point with electric field gradients (12 atoms, 216 k-points, 800 eV cutoff): 65 s on 4 vCPUs (Intel Xeon)."]}}